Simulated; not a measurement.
{"formula": "HgCdSe2", "space_group": "Pmn2_1", "property": "dielectric response", "method": {"name": "r²SCAN perturbation theory for the field, and r²SCAN+rVV10 finite displacements for the vibrations, at 0 K", "program": "dft", "known_error": "In our tests against measurements, in r²SCAN, electronic permittivities were typically 5% off (81 crystals)."}, "notes": ["The remaining notes are on the crystal's structure and ground state.", "The ground state's two gaps alone don't show whether spin–orbit coupling has inverted the bands."], "caution": "Some of these results are doubtful; see the notes after them.", "values": {"static_permittivity": null, "electronic_permittivity": null, "ionic_permittivity": null, "refractive_index": null, "principal_refractive_indices": null, "birefringence": null, "reflectance_below_the_gap": null, "electronic_polarisability_Å3_per_formula_unit": null, "static_permittivity_tensor": null, "electronic_permittivity_tensor": null, "born_charges_e": null, "infrared_active_frequencies_cm-1": null, "permittivity_that_each_adds": null, "other_optical_frequencies_cm-1": null, "highest_polar_longitudinal_frequency_cm-1": null}, "structure": {"cell": {"a": 4.334, "b": 7.478, "c": 7.086}, "sites": [["Hg", "2a", 0, 0.085, 0], ["Cd", "2a", 0, 0.4171, 0.4987], ["Se", "2a", 0, 0.0841, 0.6236], ["Se", "2a", 0, 0.4206, 0.1254]], "relaxed_in": "r²SCAN+rVV10", "starting_structure": "a calculated one from the Alexandria database"}, "ground_state": {"method": "r²SCAN+rVV10", "program": "dft", "energy_above_hull_meV_per_atom": 18, "magnetic_order": "none"}, "notes_on_the_results": {"notes": ["The numbers that follow are only as calculated, and are too unsure to count as results. In r²SCAN+rVV10 the least direct gap is only 0.15 eV, under our limit of 0.3 eV, below which the response to a field may not be converged.", "Electronic permittivity ε∞, with the ions held: 10.19 along a, 9.53 along b and 9.37 along c, with a mean of 9.70. Well below the gap and above the vibrations, the mean gives a refractive index of 3.114, and the birefringence is 0.131. The least direct gap is only 0.15 eV in r²SCAN+rVV10, whose gaps are usually too narrow, so the electronic permittivity and the figures that grow with it may be too large. In our tests r²SCAN's ε∞ was 7% above measurement in GaAs, but 29% in Cu₂O, whose band edge has d states.", "Born charges in e, as means over directions: Hg +2.83, Cd +2.28, Se1 −2.66, Se2 −2.44. For a shift and a field along c they are +2.93, +2.32, −2.75 and −2.50.", "Static permittivity, with the ions free and the cell held: 16.5 along a, 14.9 along b and 16.2 along c, with a mean of 15.9. Of the 6.19 that the ions add to the mean permittivity, 1.50 comes from the vibration at 137 cm⁻¹ (kinetic energy 74% Se and 17% Hg), 1.36 from that at 137 cm⁻¹ (75% Se and 22% Hg) and 1.30 from that at 151 cm⁻¹ (58% Se and 37% Cd). The lowest vibration that adds 0.1 or more is at 22 cm⁻¹ (37% Cd, 35% Hg and 28% Se), and adds 0.44. The polar vibrations' mean frequency, weighted by what each adds and taken over inverse squares, is 60 cm⁻¹.", "Optical vibrations at Γ, without the longitudinal shift, run from 13 to 191 cm⁻¹, and number 21. The lowest optical vibration's kinetic energy is 84% Hg and 16% Se, and the highest one's 79% Se and 20% Cd. With the field that a long polar wave brings, the highest frequency in any direction is 193 cm⁻¹, and that vibration's kinetic energy is 74% Se and 25% Cd.", "The lowest frequency is too near zero to tell whether the crystal would distort, since for such a vibration a real one under 20 cm⁻¹ can't be told from an imaginary one.", "Spin–orbit coupling more than halves the gap in r²SCAN+rVV10, so these values, which leave it out, may be far off.", "The remaining notes are on the crystal's structure and ground state.", "In r²SCAN+rVV10, a gap as narrow as this crystal's is often half the real one, or less."]}, "run_times": {"this_property": ["r²SCAN+rVV10 finite-difference Γ-point phonons with their ground state (8 atoms, 168 k-points): 1.9 min on 16 vCPUs (AMD EPYC).", "r²SCAN DFPT permittivity and Born charges with their ground state (8 atoms, 168 k-points, 1,539-point k-mesh for the density and further k-points of its own for the field's response): 79 s on 16 vCPUs (AMD EPYC).", "Together these used 51 vCPU-minutes."]}}